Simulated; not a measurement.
{"property": "formation energy and charge levels of a defect in a 2D semiconductor or insulator", "host": "monolayer MoTe₂ (2H)", "formula": "MoTe2", "defect": "vanadium (V) on a site of Mo beside P on a site of Te", "symbol": "V_Mo–P_Te", "series": ["Atoms on a site of Mo, beside P on a site of Te, in monolayer MoTe₂, with what is put in changing", "Monolayers with V on the site of a cation beside P on the site of an anion, with the host changing"], "method": "Plane-wave PAW DFT in our DFT code, on a free-standing monolayer that repeats only in its plane, with no symmetry and no vibrations. r²SCAN+rVV10 made 91 rough relaxations in a cell of 36 sites at one k-point, from different sites, remade bonds, random moves and net spins, and from the lowest neutral shapes among 120 relaxations in a learned potential. The search had no starts from the learned potential PET-MAD. In 3,051 other cases its starts gave a neutral form over 0.1 eV (4% of a typical gap) below the other first starts' in 1.0%, and such a form of another defect in 2.4%. That test covered only neutral states. r²SCAN+rVV10 relaxed the lowest few at each charge in the main cell of 108 sites at Γ, and HSE06, which has no dispersion here, relaxed the lowest few of those, and each charge's shape at the next. r²SCAN+rVV10 also tried HSE06's lowest. rev-vdW-DF2 relaxed only r²SCAN+rVV10's lowest, or failing that HSE06's. Each of these three functionals has its own lattice, which is held. Forces were brought under 0.025 eV/Å. The charges from −2 to +2 were tried. The screened hybrid is a single point on HSE06's structure. It is r²SCAN with a share of exact exchange that follows the sheet's calculated screening, from 5% at short range to 100% at long range. Spin–orbit coupling is only in the values that name it, which are single points with any moment along the normal. Each listed charge's lowest state in the main cell was tested by our DFT code's search for lower electronic states. A charged cell is corrected to a lone defect by our own form of the dielectric-slab correction (after Komsa and others, Phys. Rev. X 4, 031044), with r²SCAN+rVV10's static polarisabilities and the far atoms' potentials.", "lab_check_and_known_error": "This kind missed its lab check for levels, sites and ionisation energies, and passed it for the type of doping. The levels were measured by tunnelling in Mo and W dichalcogenides on substrates, while these sheets are free, and are themselves uncertain by 0.1 to 0.35 eV. With spin–orbit shifts added, HSE06's one-electron levels missed 21 measured depths by 0.30 eV on average (14% of the gap, against a mark of 10%), mostly by being shallower, and ordered 87% of clearly different pairs rightly. Its charge transition levels missed 12 by 0.29 eV (15%), the screened hybrid's by 0.27 (14%), and both ordered only 55% rightly. HSE06 had the measured type of doping in 24 of 26 cases, and the site, shape or spin in 10 of 14, some of them measured on thicker crystals, and two hosts' ionisation energies missed by 3% on average. Before doubtful measurements were set aside those were 25 of 29, 10 of 15 and, for three hosts, 6%. No formation energy was checked against a measurement. In r²SCAN+rVV10, and mostly in Mo and W dichalcogenides, a cell about twice as large moved formation energies and levels by 0.02 eV on average (under 1% of the mean energy or gap), though a shallow carrier's can move by 0.2. In that functional VASP repeated 49 formation energies to 0.02 eV on average (0.7% of their mean size), and 99 levels to under 0.01 eV (0.3% of the gap). In 59 cases from across this kind, a search with three times the starts found an HSE06 state that was over 0.1 eV lower (4% of a typical gap) at 10 of 195 charges, by up to 0.85 eV, though at none in a Mo or W dichalcogenide.", "definitions": "A defect counts as named while its guests stay near their sites and no other atom leaves its own by most of a bond. Other defects of the same atoms, such as swaps, weren't searched in full. Charge transition levels are thermodynamic, between the lowest shapes and spins found at each charge, and include the weakly screened energy of charging a sheet in vacuum. Of the band gaps, only the screened hybrid's and G₀W₀'s have that energy too, so a level just beyond another method's edge (a negative depth) can be inside a free sheet's gap. The screened hybrid's depths can be a few tenths of an eV too large, as its gap is mostly wider than G₀W₀'s and lacks spin–orbit coupling. A substrate or a dielectric would narrow the gap, and make donors and acceptors shallower. A carrier spreads over the cell if its mean weight on the outer half of the atoms is over 60% of that on all. A charge that is only such a carrier isn't counted, and a method that doesn't hold a charge has no value for its levels. A defect that is positive at mid-gap acts as a donor, and one that is negative as an acceptor, while a neutral one may still be a deep trap. There two charges are given where a level lies within 0.1 eV, and a neutral defect's spread carrier counts as given up. The screening length is 2π times the in-plane polarisability. One-electron levels are Kohn–Sham eigenvalues above that method's valence band, aligned by the far atoms with no charge correction. They're among the ten bands on either side of the last filled one, less those that spread over the cell. Without spin or spin–orbit coupling each holds two electrons. HSE06's solid reservoirs have r²SCAN+rVV10's cells, which are scaled to its own minimum unless they hold layers, chains or molecules. In a limit that is rich in one of the host's elements, the monolayer sets the other's, and no further compound is considered. A method in which the monolayer is unstable against its elements has no such limits. Heights count from the bent sheet, and nearest atoms are in Å from the defect's middle, with z along the normal. Moments are Hirshfeld's. A small v is a vacancy.", "notes": ["HSE06 suits metals poorly, so its formation energies that rest on metallic vanadium are less sure, though the levels don't rest on that. In HSE06, r²SCAN+rVV10 and rev-vdW-DF2 that metal has a cohesion of about 3.5, 4.9 and 5.6 eV an atom.", "V_Mo–P_Te(0) has opposed moments in HSE06, which favours them, so it may be a broken-symmetry stand-in for the true spin state. Its largest moment is 1.3 μB there, and 0.0 in r²SCAN+rVV10.", "V_Mo–P_Te(-2) has opposed moments in HSE06, which favours them, so it may be a broken-symmetry stand-in for the true spin state. Its largest moment is 1.0 μB there, and 0.0 in r²SCAN+rVV10.", "In HSE06 the level to the charge +2 lies well inside the valence band, and isn't listed.", "In HSE06 the charge -2 is stable over less than 0.15 eV, which is within the method's error."], "host_values": {"lattice_constants_Å": {"HSE06": [3.512], "r²SCAN+rVV10": [3.54], "rev-vdW-DF2": [3.538]}, "bonds_in_HSE06_Å": {"Mo–Te": [2.7]}, "band_gap_eV": {"HSE06": 1.57, "screened hybrid": 1.9, "r²SCAN+rVV10": 1.17, "rev-vdW-DF2": 1.11, "r²SCAN+rVV10 with spin–orbit coupling": 1.04, "G₀W₀ from r²SCAN, on HSE06's structure": 1.67}, "valence_band_from_the_vacuum_eV": {"HSE06": -5.22, "screened hybrid": -5.4, "r²SCAN+rVV10": -5.08, "rev-vdW-DF2": -5.08, "r²SCAN+rVV10 with spin–orbit coupling": -4.95}, "static_screening_length_in_r²SCAN+rVV10_Å": 67.6, "carriers_trapped_by_the_perfect_sheet": {"about": "In the same cells and methods, the sheet with no defect was searched for a pair of holes or of electrons that traps itself, from joined atoms and broken bonds, and in HSE06 for a single carrier, from a few distortions. A positive depth means that they are lower trapped than in the band, and a negative one that the state is metastable. No barrier to trapping was calculated, and none of this was checked against a measurement.", "states": [{"carriers": "an electron", "structure_in_HSE06": "No bond is made or broken. The largest moment is 0.78 μB, on Mo.", "transition": "(0/-1)", "below_the_conduction_band_eV": {"HSE06": -0.06, "screened hybrid": 0.02}}, {"carriers": "two electrons", "structure_in_HSE06": "No bond is made or broken. The largest moment is 0.80 μB, on Mo.", "transition": "(0/-2)", "below_the_conduction_band_eV": {"HSE06": -0.33, "screened hybrid": -0.24}}]}, "formation_energy_eV_per_formula_unit": {"HSE06": -1.0, "r²SCAN+rVV10": -0.66, "rev-vdW-DF2": -0.53}}, "formation_energy_when_neutral_eV": {"from non-magnetic bcc V, black P, bcc Mo and solid Te (P3_121)": {"HSE06": 0.36, "r²SCAN+rVV10": 0.37, "rev-vdW-DF2": 0.35}, "on the two limits": "They are lower bounds, since a guest's own compounds with the host's elements may form first, which can raise them by several eV.", "Mo-rich, with V from non-magnetic bcc V and P from black P": {"HSE06": -0.14, "r²SCAN+rVV10": 0.04, "rev-vdW-DF2": 0.09}, "Te-rich, with V from non-magnetic bcc V and P from black P": {"HSE06": -0.64, "r²SCAN+rVV10": -0.29, "rev-vdW-DF2": -0.18}}, "energy_to_part_it_into_its_two_neutral_defects_eV": {"HSE06": 0.34, "r²SCAN+rVV10": 0.3, "rev-vdW-DF2": 0.33}, "charge_with_the_Fermi_level_at_mid_gap": {"HSE06": "0", "screened hybrid": "0", "r²SCAN+rVV10": "0", "rev-vdW-DF2": "0"}, "charges_stable_within_the_gap": {"HSE06": [0, -1, -2], "screened hybrid": [1, 0, -1, -2]}, "charge_transition_levels": [{"transition": "(+1/0)", "from_the_vacuum_eV": {"HSE06": -5.26, "screened hybrid": -5.21, "r²SCAN+rVV10": -5.24, "rev-vdW-DF2": -5.28, "r²SCAN+rVV10 with spin–orbit coupling": -5.17}, "above_the_valence_band_eV": {"HSE06": -0.04, "screened hybrid": 0.19, "r²SCAN+rVV10": -0.16, "rev-vdW-DF2": -0.2, "r²SCAN+rVV10 with spin–orbit coupling": -0.22}, "below_the_conduction_band_eV": {"HSE06": 1.61, "screened hybrid": 1.71, "r²SCAN+rVV10": 1.33, "rev-vdW-DF2": 1.3, "r²SCAN+rVV10 with spin–orbit coupling": 1.26}}, {"transition": "(0/-1)", "from_the_vacuum_eV": {"HSE06": -4.25, "screened hybrid": -4.33, "r²SCAN+rVV10": -4.33, "rev-vdW-DF2": -4.36, "r²SCAN+rVV10 with spin–orbit coupling": -4.33}, "above_the_valence_band_eV": {"HSE06": 0.96, "screened hybrid": 1.07, "r²SCAN+rVV10": 0.74, "rev-vdW-DF2": 0.72, "r²SCAN+rVV10 with spin–orbit coupling": 0.62}, "below_the_conduction_band_eV": {"HSE06": 0.61, "screened hybrid": 0.83, "r²SCAN+rVV10": 0.43, "rev-vdW-DF2": 0.39, "r²SCAN+rVV10 with spin–orbit coupling": 0.42}}, {"transition": "(-1/-2)", "from_the_vacuum_eV": {"HSE06": -3.77, "screened hybrid": -3.74, "r²SCAN+rVV10": -3.76, "rev-vdW-DF2": -3.83, "r²SCAN+rVV10 with spin–orbit coupling": -3.75}, "above_the_valence_band_eV": {"HSE06": 1.45, "screened hybrid": 1.66, "r²SCAN+rVV10": 1.31, "rev-vdW-DF2": 1.25, "r²SCAN+rVV10 with spin–orbit coupling": 1.2}, "below_the_conduction_band_eV": {"HSE06": 0.12, "screened hybrid": 0.25, "r²SCAN+rVV10": -0.14, "rev-vdW-DF2": -0.14, "r²SCAN+rVV10 with spin–orbit coupling": -0.16}, "notes_on_the_results": {"caution": ["In HSE06 the perfect sheet's own level for trapped electrons is deeper than this one or within 0.2 eV of it, so in this step the defect holds them little better, if at all."]}}], "agreement_of_the_methods": "HSE06, r²SCAN+rVV10 and rev-vdW-DF2 agree on the sign of the formation energy from the elements, and span 0.02 eV, or 5% of the largest. HSE06, screened hybrid, r²SCAN+rVV10 and rev-vdW-DF2 agree on its charge at mid-gap. From the vacuum, the 4 functionals' (+1/0) levels span 0.07 eV, or 4% of HSE06's gap. From the vacuum, the 4 functionals' (0/-1) levels span 0.11 eV, or 7% of HSE06's gap. From the vacuum, the 4 functionals' (-1/-2) levels span 0.09 eV, or 6% of HSE06's gap.", "states": [{"charge": 1, "method": "HSE06", "net_spin_μB": 1, "structure": "One V lies 0.06 Å along the normal and 0.19 Å sideways from a site of Mo, with 1 P at 2.32 Å, 5 Te at 2.64 (×4) and 2.79 Å and 4 Mo at 3.34 (×2) and 3.46 (×2) Å. One P lies 1.03 Å inwards and 0.05 Å sideways from a site of Te, with 1 V at 2.32 Å, 2 Mo at 2.38 Å and 1 Te at 2.51 Å. The two sites are 2.71 Å apart. The V and the P are 2.33 Å apart.", "largest_moments_μB": ["V 1.23", "Mo -0.14", "Mo -0.12", "Mo 0.05"], "Bader_charges_e": ["V +1.06", "P -0.56"], "one_electron_levels_in_the_gap_eV": {"HSE06": ["1.15: up, empty, 46% on Mo, 33% on Te, 20% on V", "1.19: up, empty, 52% on Mo, 25% on V, 22% on Te", "1.31: up, empty, 31% on Mo, 28% on Te, 27% on P, 14% on V", "0.39: down, empty, 55% on Mo, 38% on Te, 6% on V", "1.40: down, empty, 33% on Mo, 32% on Te, 27% on P, 8% on V"], "r²SCAN+rVV10 with spin–orbit coupling": ["0.06: empty", "0.78: empty", "0.81: empty", "0.88: empty", "0.92: empty"]}, "charge_correction_eV": 0.66, "nearest_atoms": ["V 0.00 -1.09 -0.11", "P 0.00 1.09 0.71", "Mo 1.90 2.25 -0.11", "Mo -1.90 2.25 -0.11", "Te 0.00 1.13 -1.80", "Te 1.75 -1.95 -1.87", "Te 1.70 -1.88 1.75", "Te -1.71 -1.88 1.75", "Te -1.76 -1.95 -1.87", "Mo 1.72 -3.95 -0.02", "Mo -1.73 -3.95 -0.02", "Mo 3.44 -0.86 -0.05", "Mo -3.45 -0.86 -0.05", "Te -3.47 1.13 1.76", "Te 3.47 1.14 1.76", "Te -1.74 4.17 1.77", "Te 1.74 4.17 1.77", "Mo 0.00 5.11 -0.06"], "next_states_found": [{"higher_by_eV": {"HSE06": 0.27}, "net_spin_μB": 3, "structure": "One V lies 0.27 Å sideways from a site of Mo, with 1 P at 2.37 Å, 5 Te at 2.62 (×2), 2.69, 2.71 and 2.84 Å and 3 Mo at 3.30, 3.39 and 3.44 Å. One P lies 1.03 Å inwards and 0.06 Å sideways from a site of Te, with 1 V at 2.37 Å, 2 Mo at 2.40 Å and 1 Te at 2.48 Å. The two sites are 2.71 Å apart. The V and the P are 2.38 Å apart."}]}, {"charge": 0, "method": "HSE06", "net_spin_μB": 0, "structure": "One V lies 0.05 Å along the normal and 0.19 Å sideways from a site of Mo, with 1 P at 2.32 Å, 5 Te at 2.66 (×4) and 2.78 Å and 4 Mo at 3.38 (×2) and 3.50 (×2) Å. One P lies 1.02 Å inwards and 0.05 Å sideways from a site of Te, with 1 V at 2.32 Å, 2 Mo at 2.37 Å and 1 Te at 2.51 Å. The two sites are 2.70 Å apart. The V and the P are 2.33 Å apart.", "largest_moments_μB": ["V 1.34", "Mo -0.36", "Mo -0.35", "Mo -0.13", "Mo -0.13", "Te -0.09", "Te -0.09"], "Bader_charges_e": ["V +1.08", "P -0.56"], "one_electron_levels_in_the_gap_eV": {"HSE06": ["1.31: up, empty, 54% on Mo, 23% on V, 20% on Te", "1.36: up, empty, 46% on Mo, 33% on Te, 20% on V", "1.42: up, empty, 34% on Mo, 30% on Te, 25% on P, 11% on V", "0.06: down, filled, 67% on Mo, 29% on Te", "1.47: down, empty, 33% on Mo, 31% on Te, 27% on P, 9% on V"], "r²SCAN+rVV10 with spin–orbit coupling": ["0.80 (×2): empty"]}, "nearest_atoms": ["V 0.00 -1.09 -0.10", "P 0.00 1.09 0.71", "Mo 1.89 2.26 -0.11", "Mo -1.89 2.26 -0.11", "Te 0.00 1.12 -1.80", "Te 1.74 -1.89 1.74", "Te -1.74 -1.89 1.74", "Te 1.78 -1.96 -1.87", "Te -1.79 -1.96 -1.86", "Mo 1.79 -3.95 -0.03", "Mo -1.79 -3.96 -0.03", "Te -3.48 1.13 1.75", "Te 3.47 1.13 1.75", "Te -1.74 4.16 1.77", "Mo 3.49 -0.87 -0.06", "Te 1.74 4.16 1.76", "Mo -3.50 -0.87 -0.05", "Mo 0.00 5.12 -0.06"], "next_states_found": [{"higher_by_eV": {"HSE06": 0.26}, "net_spin_μB": 2, "structure": "One V lies 0.28 Å sideways from a site of Mo, with 1 P at 2.35 Å, 5 Te at 2.60 (×2), 2.71 (×2) and 2.82 Å and 3 Mo at 3.27, 3.36 and 3.42 Å. One P lies 1.03 Å inwards and 0.07 Å sideways from a site of Te, with 1 V at 2.35 Å, 2 Mo at 2.39 Å and 1 Te at 2.48 Å. The two sites are 2.71 Å apart. The V and the P are 2.34 Å apart."}, {"higher_by_eV": {"HSE06": 0.35}, "net_spin_μB": 2, "structure": "One V lies 0.05 Å along the normal and 0.10 Å sideways from a site of Mo, with 1 P at 2.36 Å, 5 Te at 2.67 and 2.70 (×4) Å and 6 Mo at 3.36 (×2), 3.56 (×2) and 3.66 (×2) Å. One P lies 0.47 Å inwards from a site of Te, with 1 V at 2.36 Å and 2 Mo at 2.37 Å. The two sites are 2.71 Å apart. The V and the P are 2.35 Å apart."}]}, {"charge": -1, "method": "HSE06", "net_spin_μB": 1, "structure": "One V lies 0.07 Å along the normal from a site of Mo, with 1 P at 2.37 Å, 5 Te at 2.67 (×4) and 2.70 Å and 6 Mo at 3.51 (×2) and 3.54 (×4) Å. One P lies 0.58 Å inwards from a site of Te, with 1 V at 2.37 Å and 2 Mo at 2.37 Å. The two sites are 2.71 Å apart. The V and the P are 2.37 Å apart.", "largest_moments_μB": ["V 1.23", "P 0.34", "Mo -0.20", "Mo -0.20", "Mo 0.10", "Mo 0.10", "Mo -0.08"], "Bader_charges_e": ["V +1.10", "P -0.63"], "one_electron_levels_in_the_gap_eV": {"HSE06": ["0.07: up, filled, 65% on Mo, 22% on Te, 8% on V, 5% on P", "0.14: down, filled, 67% on Mo, 24% on Te, 6% on V", "0.17: down, filled, 63% on Mo, 29% on Te, 7% on V", "1.05: down, empty, 36% on Mo, 29% on P, 28% on Te, 7% on V"], "r²SCAN+rVV10 with spin–orbit coupling": ["0.05: filled", "0.11: filled", "0.58: empty"]}, "charge_correction_eV": 0.65, "nearest_atoms": ["V 0.00 -1.00 -0.11", "P 0.00 1.00 1.16", "Mo -1.72 2.05 -0.08", "Mo 1.72 2.05 -0.08", "Te 1.71 -1.97 1.70", "Te -1.71 -1.97 1.70", "Te 1.77 -2.03 -1.83", "Te -1.77 -2.03 -1.83", "Te 0.00 1.01 -1.91", "Te 3.44 1.01 1.74", "Te -3.44 1.01 1.74", "Te -1.73 4.04 1.75", "Te 1.73 4.04 1.75", "Mo 1.77 -4.07 -0.03", "Mo -1.77 -4.07 -0.03", "Mo 3.54 -1.01 -0.04", "Mo -3.54 -1.01 -0.04"], "next_states_found": [{"higher_by_eV": {"HSE06": 0.08}, "net_spin_μB": 1, "structure": "One V lies 0.30 Å sideways from a site of Mo, with 1 P at 2.34 Å, 5 Te at 2.62 (×2), 2.70 (×2) and 2.83 Å and 3 Mo at 3.28, 3.38 and 3.41 Å. One P lies 1.04 Å inwards and 0.12 Å sideways from a site of Te, with 1 V at 2.34 Å, 2 Mo at 2.38 and 2.40 Å and 1 Te at 2.49 Å. The two sites are 2.71 Å apart. The V and the P are 2.35 Å apart. Its moments are opposed (a broken-symmetry state), so this isn't a true gap between multiplets."}, {"higher_by_eV": {"HSE06": 0.48}, "net_spin_μB": 3, "structure": "One V lies 0.05 Å along the normal and 0.15 Å sideways from a site of Mo, with 1 P at 2.38 Å, 5 Te at 2.67, 2.71 (×3) and 2.72 Å and 4 Mo at 3.33 (×2) and 3.56 (×2) Å. One P lies 0.44 Å inwards from a site of Te, with 2 Mo at 2.38 Å and 1 V at 2.38 Å. The two sites are 2.71 Å apart. The V and the P are 2.38 Å apart."}]}, {"charge": -2, "method": "HSE06", "net_spin_μB": 0, "structure": "One V lies 0.05 Å along the normal and 0.12 Å sideways from a site of Mo, with 1 P at 2.40 Å, 5 Te at 2.66 and 2.69 (×4) Å and 6 Mo at 3.35 (×2), 3.57 (×2) and 3.65 (×2) Å. One P lies 0.37 Å inwards from a site of Te, with 1 V at 2.40 Å and 2 Mo at 2.43 Å. The two sites are 2.71 Å apart. The V and the P are 2.40 Å apart.", "largest_moments_μB": ["V 0.99", "Mo -0.42", "Mo -0.42", "Mo 0.13", "Mo 0.13", "Mo -0.12", "P -0.09"], "Bader_charges_e": ["V +1.11", "P -0.72"], "one_electron_levels_in_the_gap_eV": {"HSE06": ["0.08: up, filled, 53% on Mo, 23% on Te, 13% on P, 11% on V", "0.14: up, filled, 69% on Mo, 22% on Te, 7% on V", "0.24: up, filled, 52% on Mo, 24% on Te, 14% on P, 10% on V", "0.24 (×2): down, filled, 61% on Mo, 29% on Te, 8% on V", "0.37: down, filled, 48% on Mo, 25% on Te, 20% on P, 8% on V"], "r²SCAN+rVV10 with spin–orbit coupling": ["0.03 (×2): filled", "0.19 (×2): filled", "0.28 (×2): filled"]}, "charge_correction_eV": 2.64, "nearest_atoms": ["V 0.00 -0.95 -0.10", "P 0.00 0.95 1.36", "Mo -1.67 1.95 -0.09", "Mo 1.67 1.95 -0.09", "Te 1.69 -2.01 1.68", "Te -1.69 -2.01 1.69", "Te 0.00 0.95 -1.97", "Te -1.75 -2.08 -1.80", "Te 1.75 -2.08 -1.80", "Te -3.42 0.96 1.72", "Te 3.42 0.96 1.72", "Te -1.72 3.94 1.73", "Te 1.72 3.94 1.73", "Mo 1.76 -4.15 -0.03", "Mo -1.76 -4.14 -0.02", "Mo -3.56 -1.08 -0.04", "Mo 3.57 -1.08 -0.05"], "next_states_found": [{"higher_by_eV": {"HSE06": 0.4}, "net_spin_μB": 2, "structure": "One V lies 0.22 Å sideways from a site of Mo, with 1 P at 2.34 Å, 5 Te at 2.64 and 2.71 (×4) Å and 4 Mo at 3.26 (×2) and 3.58 (×2) Å. One P lies 0.36 Å inwards from a site of Te, with 1 V at 2.34 Å and 2 Mo at 2.43 Å. The two sites are 2.71 Å apart. The V and the P are 2.35 Å apart. Its moments are opposed (a broken-symmetry state), so this isn't a true gap between multiplets."}]}], "lowest_neutral_shapes_of_the_search": [{"method": "r²SCAN+rVV10, roughly, in the small cell", "above_the_lowest_eV": 0.0, "net_spin_μB": 0, "structure": "One V lies 0.16 Å sideways from a site of Mo, with 1 P at 2.29 Å, 5 Te at 2.66 (×4) and 2.78 Å and 4 Mo at 3.42 (×2), 3.50 and 3.53 Å. One P lies 0.97 Å inwards and 0.08 Å sideways from a site of Te, with 1 V at 2.29 Å, 2 Mo at 2.38 Å and 1 Te at 2.58 Å. The two sites are 2.71 Å apart. The V and the P are 2.28 Å apart."}, {"method": "r²SCAN+rVV10, roughly, in the small cell", "above_the_lowest_eV": 0.31, "net_spin_μB": 2, "structure": "One V lies 0.12 Å sideways from a site of Mo, with 1 P at 2.35 Å, 5 Te at 2.70 (×2) and 2.72 (×3) Å and 5 Mo at 3.36, 3.38, 3.56, 3.61 and 3.68 Å. One P lies 0.44 Å inwards from a site of Te, with 1 V at 2.35 Å and 2 Mo at 2.40 Å. The two sites are 2.72 Å apart. The V and the P are 2.35 Å apart."}], "run_times": ["r²SCAN+rVV10 single point in our DFT code (36 atoms): 14 s on 4 vCPUs (AMD EPYC).", "r²SCAN+rVV10 rough relaxations of the search, up to eight in turn, in our DFT code, 23 runs (36 atoms): 28 to 1,976 s each on 4 vCPUs (AMD EPYC 9755).", "relaxations with a learned potential, and not DFT (36 atoms): 7 s on one shared H100.", "r²SCAN+rVV10 single point in our DFT code, 7 runs (108 atoms): 43 to 313 s each on 16 vCPUs (AMD EPYC, AMD EPYC 9755).", "r²SCAN+rVV10 relaxation in our DFT code, 14 runs (108 atoms): 174 to 582 s each on 16 vCPUs (AMD EPYC 9755, Intel Xeon 6975P-C).", "HSE06 single point in our DFT code (108 atoms): 14 s on one H100.", "HSE06 relaxation in our DFT code, 17 runs (108 atoms): 14 to 49 s each on one H100.", "HSE06 search for a lower electronic state in our DFT code, 7 runs (108 atoms): 66 to 150 s each on one H100.", "r²SCAN+rVV10 search for a lower electronic state in our DFT code, 5 runs (108 atoms): 878 to 2,086 s each on 16 vCPUs (AMD EPYC 9755).", "screened hybrid single point in our DFT code (108 atoms): 31 s on one H200.", "screened hybrid single point with a search for a lower electronic state in our DFT code, 5 runs (108 atoms): 150 to 194 s each on one H100.", "rev-vdW-DF2 single point in our DFT code (108 atoms): 26 s on 16 vCPUs (AMD EPYC).", "rev-vdW-DF2 relaxation with a search for a lower electronic state in our DFT code, 5 runs (108 atoms): 159 to 506 s each on 16 vCPUs (AMD EPYC 9755).", "r²SCAN+rVV10 spin–orbit single point in our DFT code (108 atoms): 15 s on one H200.", "r²SCAN+rVV10 spin–orbit single point with a search for a lower electronic state in our DFT code, 5 runs (108 atoms): 25 to 52 s each on one H100."]}